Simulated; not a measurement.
{"step": "AlClI2* → AlClI* + I*", "face": "Al₃Ta(110)", "about": "Part of a network of reactions for the thermal atomic layer deposition of Al3Ta on itself. The slab was cut from the crystal at rev-vdW-DF2's lattice (a = 3.846, c = 8.550 Å), and is 8.1 Å thick, with its lowest 57% of atoms held and Al outermost. In rev-vdW-DF2 it had the lowest surface energy of 23 endings of 9 low-index faces that aren't polar, each in its smallest cell, at chemical potentials midway between those of the film's equilibria with its two neighbouring solids. In rev-vdW-DF2's tests of this slab with Cl, CO and an adatom, a finer k-mesh than the energies' moved an energy of adsorption by up to 0.01 eV (0.7%), a wider cell (where the site was the same) by 0.01 eV (0.6%), and more held layers by 0.04 eV (2.3%), where the percentages are of those energies' mean size.", "method": "Plane-wave PAW DFT in our DFT code. rev-vdW-DF2 made the structures and vibrations, from starts that learned potentials proposed, and r²SCAN+rVV10, optB88-vdW and RPBE are single points on those structures. optB88-vdW is close kin to rev-vdW-DF2, so their agreement shows little, and RPBE has no dispersion, so it binds large fragments too weakly. A star marks what is adsorbed. Each fragment is alone in its cell on a clean face, where a film that grows is crowded and rough. Energies are electronic, with no zero-point energy unless they say so. The slab is Al66Ta18, with its lowest 48 atoms held, in a cell of 1.40 nm² by 25 Å, with a dipole correction. Its k-mesh is 2×2 shifted for structures and 3×3 for energies, which are extrapolated from a Gaussian smearing of 0.2 eV. Each energy had a search for lower electronic states. rev-vdW-DF2's also tested for a magnet, and the other methods have spin only where it found one. Wavenumbers are with the slab held still, so by the reduced mass the stretch of a bond to one of its atoms is too low, by up to about half where that atom is much the lighter. Reactants and products are each at their lowest found, and apart, from runs that aren't among those timed here. Free molecules and solids were relaxed in rev-vdW-DF2 too, in cells and meshes of their own, and each method has one cutoff for them and the slab. Atoms count as bonded within 1.22 times the sum of their covalent radii plus 0.1 Å, and hollows of different stacking aren't told apart.", "search": "The learned potential PET-MAD began 18 scans and 40 guesses with the bonds half made, and refined the lowest, which it also tried at 24 other places. Another learned potential climbed from 32 copies of the lowest tops. DFT tried 3 of the lowest paths, and a lower one may exist. Moves between sites and conformers are taken to be faster than the step. One calculator jumped between all these structures, which is the likely cause of any warning on its trajectory's energy.", "known_errors": ["Against 15 barriers of small molecules on Ru, Rh, Ir and NiAl, derived from measurements (three are those of functionals that match molecular beams, one of them RPBE), the mean absolute error was 0.41 eV (46% of the mean size) in rev-vdW-DF2, 0.50 (55%) in r²SCAN+rVV10, 0.35 (39%) in optB88-vdW and 0.16 (18%) in RPBE. On average rev-vdW-DF2 put the 7 from the gas 0.56 eV (77%) too low, the 5 splittings on the surface 0.29 eV (31%) too low and the 3 recombinations 0.28 eV (22%) too high. In rev-vdW-DF2, 29 differences between them of over 0.2 eV (0.87 on average) were 58% off, and 86% had the right sign. So rev-vdW-DF2 missed our pass mark (0.2 eV and 25%, with differences under 50% off and 85% right in sign). RPBE met it. Trends between faces are barely tested. No measured case had a halogen, a precursor or a large ligand, or was on Mo or a silicide.", "In all 26 whole reactions that were checked against tabulated enthalpies (of metal halides, carbonyls and RuO₄), all four methods put the way from the gaseous precursor to the film too far uphill, by a mean 1.6 to 1.9 eV a molecule (47% to 57% of the mean size). Their spread doesn't show this error, and how it's shared among the steps is unknown.", "A random 162 steps were searched again on PET-MAD alone, about three times as hard and from another seed. In rev-vdW-DF2 its top was over 0.1 eV lower (about 14% of a typical barrier) in 24, and that much higher in 11. Only 10 of the lower ones were converged saddles that lead to the products, and those were at most 0.5 eV lower.", "As a test of the program alone, VASP made r²SCAN+rVV10 single points on the same structures for 1099 steps of smaller fragments without spin. Its barriers differed from our DFT code's by a mean 0.004 eV (0.6% of their mean size), and by at most 0.03."], "outcome": "The top is a saddle that was converged on DFT's forces, with a negative curvature along its mode. DFT relaxations from its two sides gave the structures before and after it. Those could stop at 0.05 eV/Å, so either may be a shelf and no true minimum.", "top_above_the_reactants_eV": {"rev-vdW-DF2": 0.39, "r²SCAN+rVV10": 0.44, "optB88-vdW": 0.35, "RPBE": 0.3, "range": "0.14 eV, 38% of their mean size (0.09 eV without RPBE)"}, "top_above_the_free_molecule_eV": {"rev-vdW-DF2": -2.18, "r²SCAN+rVV10": -2.24, "optB88-vdW": -2.17, "RPBE": -1.25, "range": "0.99 eV, 51% of their mean size (0.07 eV without RPBE)", "signs": "agree"}, "reaction_energy_eV": {"rev-vdW-DF2": 0.33, "r²SCAN+rVV10": 0.37, "optB88-vdW": 0.32, "RPBE": 0.2, "range": "0.17 eV, 56% of their mean size (0.05 eV without RPBE)", "signs": "agree"}, "rates": {"about": "By transition-state theory, at kT/h over the highest in free energy of the top and the two sides, with no tunnelling, diffusion or count of equivalent paths. Where two fragments meet, a constant is per site, and is to be multiplied by both coverages. The adsorbate's atoms vibrate harmonically on a rigid slab, with imaginary modes and those under 50 cm⁻¹ raised to that, which understates the entropy of what is loosely bound.", "°C": [200, 300, 400], "forward": {"rev-vdW-DF2_zero_point_change_to_the_top_eV": -0.01, "rev-vdW-DF2_prefactor_over_the_top_at_300_°C_per_s": "3.6e+12", "log10_rate_constant_per_s": {"rev-vdW-DF2": [8.4, 9.1, 9.7], "r²SCAN+rVV10": [7.9, 8.8, 9.3], "optB88-vdW": [8.8, 9.5, 10.0], "RPBE": [9.4, 10.0, 10.4], "range": [1.5, 1.2, 1.1], "range_without_RPBE": [0.9, 0.7, 0.7]}}, "backward": {"rev-vdW-DF2_zero_point_change_to_the_top_eV": 0.0, "rev-vdW-DF2_prefactor_over_the_top_at_300_°C_per_s": "1.1e+12", "log10_rate_constant_per_s": {"rev-vdW-DF2": [11.4, 11.5, 11.6], "r²SCAN+rVV10": [11.3, 11.4, 11.5], "optB88-vdW": [11.7, 11.7, 11.8], "RPBE": [11.0, 11.2, 11.3], "range": [0.7, 0.5, 0.5], "range_without_RPBE": [0.4, 0.3, 0.3]}}, "from_the_gas": {"about": "Of an ideal gas that is trapped at every collision, and then either leaves or takes this step, on 15 sites a nm².", "collisions_per_site_and_s_at_10_Pa": [4500.0, 4100.0, 3800.0], "log10_chance_per_collision": {"rev-vdW-DF2": [0.0, 0.0, 0.0], "r²SCAN+rVV10": [0.0, 0.0, 0.0], "optB88-vdW": [0.0, 0.0, 0.0], "RPBE": [0.0, 0.0, 0.0], "range": [0.0, 0.0, 0.0], "range_without_RPBE": [0.0, 0.0, 0.0]}}}, "in_rev-vdW-DF2": {"apart": {"AlClI2*": "Al to 4 Al and 1 Ta; Cl to 1 Al; I to 1 Al (×2)", "AlClI*": "Al to 4 Al and 1 Ta; Cl to 1 Al; I to 1 Al", "I*": "I to 2 Al"}, "along_the_path": {"before": {"eV_against_the_top_on_the_structures_mesh": -0.31, "parting_Al1–I3_Å": 2.77, "bonded": "Al to 4 Al and 1 Ta; Cl to 1 Al; I to 1 Al (×2)"}, "top": {"eV_against_the_top_on_the_structures_mesh": 0.0, "parting_Al1–I3_Å": 4.86, "bonded": "Al to 4 Al and 1 Ta; Cl to 1 Al; I to 1 Al (×2)"}, "after": {"eV_against_the_top_on_the_structures_mesh": -0.14, "parting_Al1–I3_Å": 5.97, "bonded": "Al to 4 Al and 1 Ta; Cl to 1 Al; I to 2 Al; I to 1 Al"}}, "at_the_top": {"bonds_to_the_slab_Å": {"Al1–Ta(s)": [2.6], "Al1–Al(s)": [2.88, 2.96, 2.96, 2.97], "Cl2–Al(s)": [2.61], "I3–Al(s)": [2.61], "I4–Al(s)": [3.02]}, "own_bonds_Å": {"Al1–Cl2": 2.23, "Al1–I4": 2.6}, "bader_charge_e": -1.1, "bader_charges_e": {"Al1": 1.15, "Cl2": -0.85, "I3": -0.71, "I4": -0.69}, "work_function_eV": {"clean": 4.01, "with_it": 4.55}, "d_band_centre_of_the_bonded_atoms_when_clean_eV": 0.47, "largest_move_of_a_slab_atom_Å": 0.19, "wavenumbers_cm-1": "18i 20 26 37 55 80 108 118 130 163 341 405", "structure_Å": "Al1 0.00 0.00 1.38; Cl2 1.18 1.48 2.56; I3 4.12 -2.15 2.80; I4 -1.29 -1.56 3.00; Ta(s) -0.05 -0.02 -1.23; Al(s) -1.46 2.15 -0.03; Al(s) 1.32 -2.22 -0.06; Al(s) 1.36 2.17 0.06; Al(s) -1.47 -2.22 0.05; Al(s) 4.02 -2.16 0.19"}}, "notes": ["No barrier was sought between the gas and its adsorbed state."], "run_times": ["a search for a fragment's poses with the learned potential PET-MAD (88 atoms): 537 s on 16 vCPUs (Intel Xeon).", "a search for a step's saddles with the learned potential PET-MAD (88 atoms): 696 s on 16 vCPUs (AMD EPYC).", "rev-vdW-DF2 search for a saddle and its ends in our DFT code, with the learned potential PET-MAD choosing the steps, 2 runs (88 atoms): 991 to 1,645 s each on 16 vCPUs (Intel Xeon).", "rev-vdW-DF2 relaxation of a slab in our DFT code (84 atoms): 35 s on 16 vCPUs (AMD EPYC).", "rev-vdW-DF2 single point on a slab in our DFT code, with a search for lower electronic states, 3 runs (84 to 88 atoms): 18 to 296 s each on 16 vCPUs (AMD EPYC, Intel Xeon).", "r²SCAN+rVV10 single point on a slab in our DFT code, with a search for lower electronic states, 2 runs (84 to 88 atoms): 126 to 197 s each on 16 vCPUs (AMD EPYC).", "optB88-vdW single point on a slab in our DFT code, with a search for lower electronic states, 2 runs (84 to 88 atoms): 29 to 111 s each on 16 vCPUs (AMD EPYC, Intel Xeon).", "RPBE single point on a slab in our DFT code, with a search for lower electronic states, 2 runs (84 to 88 atoms): 28 to 38 s each on 16 vCPUs (AMD EPYC).", "searches for saddles and their ends with a learned potential, and not DFT (88 atoms): 24 s on one shared H100.", "rev-vdW-DF2 force constants of an adsorbate by finite differences in our DFT code (88 atoms): 303 s on 16 vCPUs (AMD EPYC)."]}